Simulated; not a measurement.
{"formula": "Ba9SrCa2", "space_group": "P4/mmm", "property": "orbital make-up of the electronic states", "method": {"name": "r²SCAN, with Löwdin's projections of the states", "program": "our DFT code", "known_error": "In our tests on 61 crystals, our DFT code and VASP agreed within 0.05 eV on a centre and 1 point on a share nine times in ten, but another choice of orbitals often changes a share by 10 to 60% of itself, and typically moves a centre by 0.1 eV, or by 0.3 for an early metal's d and 0.7 for a metal's p."}, "notes": ["Our DFT code projects the states on free atoms' orbitals, made orthogonal by Löwdin's method, and our own script averages over energy, so counts and shares are approximate."], "caution": "Some of these results are doubtful; see the notes after them.", "structure": {"cell": {"a": 6.951, "c": 15.456}, "sites": [["Ba", "1a", 0, 0, 0], ["Ba", "2e", 0, 0.5, 0.5], ["Ba", "2g", 0, 0, 0.3351], ["Ba", "4i", 0, 0.5, 0.1717], ["Sr", "1c", 0.5, 0.5, 0], ["Ca", "2h", 0.5, 0.5, 0.3355]], "relaxed_in": "r²SCAN", "starting_structure": "a calculated one from the Alexandria database"}, "values": {"filled_shells": null, "shares_at_the_fermi_level_percent": null}, "ground_state": {"method": "r²SCAN", "program": "our DFT code", "energy_above_hull_meV_per_atom": 19, "magnetic_order": "ferromagnetic", "kind_of_order_is_decided_in_this_method": false}, "notes_on_the_results": {"notes": ["A run for this analysis departs from the ground state's: a moment differs by 0.60 μB. So one of the two isn't converged, or they are in different states. For that reason its figures, which follow, don't count as the crystal's values. Filled states per atom, of the shells that this analysis covers, with their centre, and in brackets their mean energies around the 10% and the 90% mark: Ba 5p, 6.0 electrons at −14.68 eV (−14.86 to −14.53). Energies are from the Fermi level, and states are counted down to −17 eV. A shell may have gaps between its marks, and a little weight in a distant band can pull either one far out.", "A run for this analysis departs from the ground state's: a moment differs by 0.60 μB. So one of the two isn't converged, or they are in different states. For that reason its figures, which follow, don't count as the crystal's values. States at the Fermi level, per eV and per atom of each element: Ba 5d 0.892, Sr 4d 0.674 and Ca 3d 0.443. So the states there are 73% Ba 5d, 6% Sr 4d, 8% Ca 3d and 13% in other orbitals. The d shells of Ba, Sr and Ca are wide enough to take in part of their neighbours' states, so their shares can be too high. All the states, of both spins, per eV and atom: 0.919 at the Fermi level. Below it they average 1.489 over 0.3 eV and 1.040 over 1.5 eV, and above it 1.294 and 2.079. Within 1.5 eV of the Fermi level, and averaged over about 0.1 eV, that density is highest (2.93) at +0.90 eV. It is lowest (0.55) at the lower end of that range.", "The remaining notes are on the crystal's structure and ground state.", "The magnetic order is undecided, since a rougher run with opposed spins, which are slight within the atomic spheres, ended near or below parallel spins and wasn't followed up. DFT often gives a metal weak moments that the real one lacks, so this one's may not be real."]}, "run_times": {"this_property": ["Our DFT code, r²SCAN single point with density of states, 8 runs (12 atoms, 500-point k-mesh for the density of states, spin-polarised): from 4.6 min (75 k-points) to 14 min (256 k-points) on 16 vCPUs (AMD EPYC), summing to 74 min.", "Of these, the runs added for the analysis of the shells (methods run: r²SCAN) used 8.6 vCPU-hours.", "Of these, the runs added for the analysis of the Fermi level (methods run: r²SCAN) used 11 vCPU-hours.", "A calculation may also rest on runs that weren't added for it."]}}